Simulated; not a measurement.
{"material": "amorphous SiO₂/largely crystalline HfO₂ with an oxide layer of 75% Pa and 25% Eu", "family": "dipole layers between amorphous silica and largely crystalline hafnia", "design": {"dopant": "Pa", "codopant": "Eu", "share": 25}, "added_cations_1e14_per_cm2": {"Eu": 1.81, "Pa": 5.44}, "method": "Learned potentials made this structure. NEP89 quenched the two films, and PET-MAD relaxed them, and then, with every mass set to 25 u, melted the middle of the stack at 5000 K, held it at 3200 K for 4.5 ps, cooled it to 1400 K in 9 ps and then to 100 K, and relaxed it. r²SCAN in VASP at 420 eV (PAW, Γ point, dipole correction) then relaxed it for up to 12 steps, towards 0.12 eV/Å. Atoms tagged 0 stayed where the potentials put them, and those tagged 2 moved as one body. A threshold shift is the vacuum step of a blank, which is the same stack with a layer of HfO₂, less this stack's. The learned potential is poor for open 4f shells, so it melted Y in place of Eu, and only the DFT relaxation tells the two apart. There Eu is trivalent, with its 4f electrons held in the core, so their levels are left out of the gap. Our DFT code has no PAW file of Eu, Gd or Yb with 4f in the core, so VASP calculated these cells. The undoped ones are our DFT code's.", "check_against_measurements": "This method missed its check: for six elements, differences between mean shifts were 0.32 V off, where 0.25 was allowed and predicting no change gives 0.44. That supports a large change's direction, and not its size. The other quantities are unchecked. No measured shift was compared for Eu. No measured shift was compared for Pa.", "limits": "There is no silicon channel, gate metal or fixed charge, and the layer was put at the interface by hand. The potentials have no explicit long-range electrostatics. PET-MAD's energies favour large dipoles more than r²SCAN's do, so it probably exaggerates differences between layers. The slab's free faces can set its gap. The melt's height is fixed by an assumed volume for each oxide, which the added thickness mostly repeats.", "note": "This is one small glass. Its step scatters from glass to glass by 0.6 to 1.2 V, depending on the layer, so only the mean of many is a prediction. A state's shares are of its weight inside VASP's PAW spheres, and another division would give other shares.", "zero_of_the_shifts": "The blank only adds HfO₂ to HfO₂, which should shift nothing, yet its vacuum step lies 0.26 ± 0.05 V from that of the stack with no layer, for an unknown cause. So the zero of these shifts is unsure by about that much, and those from the blank were mostly more negative than the measured ones.", "threshold_shift_of_all_cells_V": {"mean": -0.34, "standard_error": 0.055, "cells": 128, "mean_from_the_stack_with_no_layer": -0.075}, "r2SCAN": {"vacuum_step_hafnia_less_silica_eV": -1.935, "slab_gap_eV": 2.906, "highest_filled_state_shares": {"Si": 0.0, "O": 0.83, "Hf": 0.02, "Pa": 0.13, "Eu": 0.02}, "lowest_empty_state_shares": {"Si": 0.0, "O": 0.01, "Hf": 0.0, "Pa": 0.99, "Eu": 0.0}, "threshold_shift_V": 0.151, "largest_force_left_eV_per_angstrom": 0.098, "dopants": {"Eu": {"effective_coordination_number": 5.37, "oxygen_bond_angstrom": 2.29, "share_of_its_oxygens_on_Si": 0.45, "share_of_its_oxygens_on_Hf": 0.27}, "Pa": {"effective_coordination_number": 5.39, "oxygen_bond_angstrom": 2.175, "share_of_its_oxygens_on_Si": 0.34, "share_of_its_oxygens_on_Hf": 0.52}}, "Si_O_Si_bridges": 39, "oxygens_on_one_Si": 18, "O_O_bonds": 0}, "structure_from_the_learned_potentials": {"cell_angstrom": [10.5, 10.5, 30.0], "elements": "Si Si Si O O Si O Si O O O O O Si O Si O Si O O O Si O O Si O O O O O Si Si Si O Si Si O Si O O O O Si O Si O O O O O Si Si O O O Si Si O O O Si O O Si O O O O O O O O O O Hf O Hf Hf Hf O O Hf O O O O O O Hf Hf O Hf Hf O O Hf Hf O O Hf Hf Hf O O O Hf O Hf O Hf Hf O O O O O Hf O O Hf O O O O O O O O O O Hf O O O O O Hf O O Hf O O O Hf Pa Pa Eu O O Pa O Pa O O O Pa O O Eu O O O O O O O O Pa O O", "tags": "01111111100001010101110111110010001100111110011111000000000100001001011121112222112112211221212212122121211122121112112211112121121122212122222111111111111111111111111111", "positions_angstrom": [[6.223, 4.49, 6.703], [6.315, 4.393, 9.768], [8.411, 2.578, 10.771], [4.811, 4.679, 10.239], [9.695, 6.564, 18.829], [1.316, 5.726, 10.854], [1.03, 4.932, 9.465], [9.516, 6.674, 17.15], [0.933, 4.788, 12.126], [4.187, 0.811, 6.052], [7.568, 8.087, 6.154], [6.368, 3.982, 8.231], [7.666, 4.291, 5.955], [8.398, 9.147, 11.678], [9.73, 7.758, 7.635], [4.529, 4.55, 20.034], [4.166, 2.169, 8.247], [8.044, 2.128, 13.841], [9.373, 4.705, 7.89], [8.764, 2.145, 12.313], [2.567, 2.276, 11.722], [3.903, 1.421, 12.052], [4.89, 8.663, 6.508], [7.2, 0.779, 14.161], [1.909, 9.934, 13.024], [7.224, 5.715, 9.868], [9.914, 9.437, 11.161], [7.291, 10.237, 11.082], [3.679, 10.112, 8.346], [10.27, 10.38, 7.363], [7.477, 0.131, 9.486], [9.988, 9.17, 8.377], [6.169, 7.696, 6.963], [6.127, 0.39, 8.528], [6.675, 7.213, 10.065], [4.376, 5.908, 11.247], [9.416, 6.224, 5.606], [9.2, 7.764, 6.1], [9.679, 3.447, 10.278], [2.839, 6.207, 10.918], [8.462, 7.796, 16.631], [2.841, 3.376, 14.16], [0.77, 8.703, 10.626], [8.571, 9.499, 9.054], [10.389, 3.931, 8.902], [7.801, 7.781, 11.073], [8.322, 1.498, 9.574], [6.981, 3.317, 10.777], [0.491, 7.127, 10.832], [8.587, 9.11, 13.29], [9.216, 4.729, 6.259], [3.746, 9.859, 6.726], [6.428, 7.874, 8.587], [5.076, 3.48, 6.098], [2.205, 9.547, 6.185], [0.645, 10.102, 6.03], [0.906, 2.618, 6.36], [0.977, 9.071, 8.997], [0.717, 1.18, 5.558], [5.227, 7.228, 10.781], [3.995, 2.358, 6.626], [5.842, 6.102, 6.665], [2.51, 2.918, 6.234], [4.596, 0.791, 9.009], [4.502, 0.917, 10.608], [0.59, 2.769, 7.98], [10.373, 3.712, 5.683], [1.937, 9.356, 11.495], [10.183, 8.895, 5.334], [8.769, 5.205, 17.031], [9.313, 1.792, 14.851], [1.508, 8.781, 14.062], [9.739, 4.695, 22.843], [4.541, 3.377, 21.176], [7.95, 4.962, 19.201], [8.306, 0.052, 17.053], [0.99, 0.56, 23.136], [6.239, 8.469, 24.233], [2.735, 3.222, 24.235], [6.239, 9.942, 22.844], [5.803, 3.945, 19.136], [9.785, 2.489, 20.596], [6.239, 1.97, 22.651], [1.025, 0.982, 20.768], [4.558, 8.599, 20.478], [4.487, 1.926, 24.608], [0.989, 1.93, 24.608], [6.173, 1.146, 19.0], [6.249, 2.223, 20.674], [9.739, 3.224, 24.236], [2.74, 9.945, 22.85], [9.812, 7.725, 20.573], [6.236, 3.221, 24.235], [0.723, 1.746, 16.999], [0.989, 7.178, 24.609], [9.742, 8.473, 24.237], [5.656, 2.433, 17.405], [2.739, 1.973, 22.65], [6.436, 9.089, 18.765], [4.489, 0.559, 23.135], [4.487, 5.807, 23.129], [8.05, 10.276, 19.23], [6.242, 7.219, 22.646], [4.655, 5.976, 20.786], [7.985, 1.926, 24.607], [2.444, 4.209, 15.954], [0.976, 0.74, 13.329], [2.808, 2.215, 20.548], [7.99, 7.176, 24.602], [0.988, 5.812, 23.133], [6.326, 7.602, 20.411], [0.985, 4.373, 24.662], [7.882, 3.43, 20.623], [1.125, 3.442, 20.696], [1.13, 4.298, 17.455], [4.487, 4.367, 24.657], [1.181, 5.024, 19.33], [0.862, 6.156, 21.03], [9.745, 1.975, 22.652], [2.74, 8.471, 24.235], [9.776, 9.256, 19.047], [2.577, 9.373, 19.134], [5.04, 0.679, 16.734], [7.93, 0.883, 21.002], [7.987, 4.368, 24.658], [7.988, 6.093, 20.904], [9.741, 9.945, 22.849], [4.484, 0.826, 20.977], [6.59, 6.463, 18.72], [6.238, 4.692, 22.843], [2.606, 7.778, 20.491], [7.539, 2.919, 17.215], [4.49, 7.174, 24.602], [2.738, 7.222, 22.649], [9.75, 7.224, 22.649], [3.121, 1.311, 18.775], [7.988, 5.807, 23.131], [6.637, 9.065, 15.266], [2.736, 4.695, 22.847], [7.989, 0.557, 23.136], [4.491, 9.616, 24.66], [7.988, 9.617, 24.661], [0.991, 9.621, 24.665], [4.509, 10.066, 18.873], [9.717, 3.078, 16.756], [2.285, 7.995, 15.994], [5.224, 4.12, 14.153], [2.996, 6.015, 15.627], [4.691, 5.518, 12.738], [1.049, 2.901, 13.115], [3.458, 0.078, 13.001], [8.659, 9.799, 15.279], [0.497, 3.883, 15.018], [9.767, 4.011, 19.163], [0.947, 8.723, 20.976], [6.026, 7.535, 16.703], [2.261, 6.678, 18.909], [3.962, 8.749, 15.116], [5.131, 0.083, 14.628], [7.293, 3.478, 14.163], [4.286, 8.41, 17.601], [7.988, 8.714, 20.737], [3.136, 4.142, 19.332], [9.476, 1.398, 18.958], [5.92, 5.965, 15.613], [4.977, 2.033, 13.074], [4.38, 3.542, 16.348], [0.952, 0.143, 18.551], [0.422, 6.9, 16.428], [0.977, 9.629, 16.735]]}, "structure_after_r2SCAN": {"cell_angstrom": [10.5, 10.5, 30.0], "elements": "Si Si Si O O Si O Si O O O O O Si O Si O Si O O O Si O O Si O O O O O Si Si Si O Si Si O Si O O O O Si O Si O O O O O Si Si O O O Si Si O O O Si O O Si O O O O O O O O O O Hf O Hf Hf Hf O O Hf O O O O O O Hf Hf O Hf Hf O O Hf Hf O O Hf Hf Hf O O O Hf O Hf O Hf Hf O O O O O Hf O O Hf O O O O O O O O O O Hf O O O O O Hf O O Hf O O O Hf Pa Pa Eu O O Pa O Pa O O O Pa O O Eu O O O O O O O O Pa O O", "tags": "01111111100001010101110111110010001100111110011111000000000100001001011121112222112112211221212212122121211122121112112211112121121122212122222111111111111111111111111111", "positions_angstrom": [[6.223, 4.49, 6.703], [6.302, 4.414, 9.761], [8.403, 2.601, 10.727], [4.807, 4.731, 10.247], [9.817, 6.771, 18.631], [1.319, 5.786, 10.773], [1.019, 4.964, 9.413], [9.58, 6.833, 16.957], [1.02, 4.832, 12.058], [4.187, 0.811, 6.052], [7.568, 8.087, 6.154], [6.368, 3.982, 8.231], [7.666, 4.291, 5.955], [8.418, 9.18, 11.639], [9.73, 7.758, 7.635], [4.577, 4.78, 19.831], [4.166, 2.169, 8.247], [8.077, 2.23, 13.771], [9.373, 4.705, 7.89], [8.8, 2.206, 12.265], [2.55, 2.347, 11.663], [3.904, 1.518, 12.0], [4.89, 8.663, 6.508], [7.269, 0.858, 14.063], [1.928, 10.004, 12.987], [7.223, 5.723, 9.886], [9.937, 9.496, 11.148], [7.306, 10.275, 11.07], [3.679, 10.112, 8.346], [10.27, 10.38, 7.363], [7.484, 0.148, 9.462], [9.988, 9.17, 8.377], [6.169, 7.696, 6.963], [6.127, 0.39, 8.528], [6.698, 7.232, 10.057], [4.32, 6.004, 11.176], [9.416, 6.224, 5.606], [9.2, 7.764, 6.1], [9.681, 3.475, 10.279], [2.823, 6.336, 10.708], [8.544, 7.978, 16.464], [2.808, 3.305, 14.104], [0.772, 8.718, 10.616], [8.571, 9.499, 9.054], [10.389, 3.931, 8.902], [7.838, 7.81, 11.041], [8.337, 1.516, 9.538], [6.964, 3.316, 10.755], [0.438, 7.151, 10.826], [8.6, 9.13, 13.252], [9.216, 4.729, 6.259], [3.746, 9.859, 6.726], [6.428, 7.874, 8.587], [5.076, 3.48, 6.098], [2.205, 9.547, 6.185], [0.645, 10.102, 6.03], [0.906, 2.618, 6.36], [0.977, 9.071, 8.997], [0.717, 1.18, 5.558], [5.263, 7.28, 10.798], [3.995, 2.358, 6.626], [5.842, 6.102, 6.665], [2.51, 2.918, 6.234], [4.596, 0.791, 9.009], [4.506, 0.942, 10.599], [0.59, 2.769, 7.98], [10.373, 3.712, 5.683], [1.947, 9.321, 11.51], [10.183, 8.895, 5.334], [8.836, 5.373, 16.879], [9.355, 1.925, 14.779], [1.705, 8.916, 14.139], [9.816, 4.942, 22.612], [4.598, 3.608, 20.974], [7.976, 5.167, 18.971], [8.378, 0.289, 16.926], [1.067, 0.807, 22.905], [6.316, 8.716, 24.002], [2.812, 3.469, 24.004], [6.316, 10.189, 22.613], [5.829, 4.142, 18.925], [9.826, 2.732, 20.394], [6.315, 2.217, 22.419], [1.095, 1.243, 20.608], [4.647, 8.796, 20.344], [4.564, 2.172, 24.377], [1.066, 2.177, 24.377], [6.258, 1.349, 18.827], [6.309, 2.463, 20.471], [9.816, 3.471, 24.004], [2.817, 10.192, 22.619], [9.868, 7.962, 20.353], [6.313, 3.468, 24.004], [0.82, 1.849, 16.87], [1.066, 7.425, 24.378], [9.819, 8.72, 24.006], [5.733, 2.595, 17.26], [2.816, 2.22, 22.419], [6.497, 9.31, 18.616], [4.565, 0.806, 22.904], [4.563, 6.054, 22.898], [8.109, 10.495, 19.034], [6.319, 7.466, 22.415], [4.722, 6.201, 20.584], [8.062, 2.173, 24.376], [2.45, 4.199, 15.859], [0.928, 0.769, 13.222], [2.852, 2.499, 20.359], [8.067, 7.423, 24.371], [1.065, 6.059, 22.902], [6.416, 7.824, 20.21], [1.062, 4.62, 24.431], [7.921, 3.668, 20.408], [1.166, 3.696, 20.481], [1.132, 4.41, 17.325], [4.564, 4.614, 24.425], [1.191, 5.279, 19.125], [0.981, 6.418, 20.814], [9.822, 2.222, 22.421], [2.816, 8.718, 24.004], [9.826, 9.475, 18.846], [2.722, 9.648, 19.074], [5.08, 0.834, 16.636], [8.017, 1.14, 20.785], [8.064, 4.615, 24.427], [8.069, 6.329, 20.679], [9.818, 10.192, 22.618], [4.574, 1.059, 20.763], [6.642, 6.672, 18.53], [6.315, 4.939, 22.612], [2.677, 7.998, 20.28], [7.615, 3.138, 17.149], [4.567, 7.421, 24.371], [2.814, 7.469, 22.417], [9.826, 7.471, 22.418], [3.157, 1.562, 18.631], [8.064, 6.054, 22.9], [6.764, 9.257, 15.26], [2.812, 4.942, 22.616], [8.065, 0.804, 22.904], [4.568, 9.862, 24.429], [8.064, 9.864, 24.43], [1.068, 9.868, 24.434], [4.613, 10.281, 18.776], [9.768, 3.177, 16.679], [2.426, 8.008, 16.007], [5.227, 4.267, 14.086], [3.033, 6.004, 15.592], [4.449, 5.648, 12.705], [1.032, 2.954, 13.035], [3.444, 0.185, 12.95], [8.745, 9.94, 15.176], [0.511, 3.941, 14.917], [9.803, 4.237, 18.989], [1.006, 8.973, 20.71], [5.992, 7.679, 16.503], [2.275, 6.955, 18.635], [4.26, 8.553, 15.064], [5.158, 0.143, 14.526], [7.325, 3.573, 14.1], [4.33, 8.567, 17.531], [8.068, 8.951, 20.54], [3.161, 4.428, 19.155], [9.593, 1.624, 18.765], [5.994, 6.008, 15.537], [5.005, 2.124, 12.995], [4.378, 3.608, 16.256], [1.058, 0.307, 18.477], [0.476, 7.021, 16.2], [1.28, 9.678, 16.751]]}, "run_times": ["melt and quench of 2 cells with the learned potential PET-MAD, 64 runs (170 atoms): 2,748 to 5,863 s each on 4 vCPUs (AMD EPYC, Intel Xeon).", "r²SCAN relaxation in VASP, 128 runs (170 atoms): 1,240 to 6,112 s each on 16 vCPUs (AMD EPYC, Intel Xeon).", "HSE06 single point in VASP, 4 runs (170 atoms): 1,778 to 3,280 s each on 16 vCPUs (AMD EPYC)."]}